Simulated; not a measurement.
{"formula": "VWCo6", "space_group": "P-6m2", "property": "electron–phonon coupling and superconductivity", "method": {"name": "An attempt at harmonic phonons and their coupling to the electrons by linear response in r²SCAN, without spin–orbit coupling, and then at the isotropic Eliashberg equations, with an assumed μ* of 0.13, the conventional value (arXiv:cond-mat/9604124), which we take at the phonons' root mean square energy", "program": "dft", "known_error": "In our tests on 39 superconductors it gave 0.3 to 5.5 times the measured transition temperature, and typically 1.3 times, on 20 its λ was typically 1.5 times the value inferred from experiment, and a few metals that hardly superconduct, or don't, got transitions of up to 12 K."}, "notes": ["Spin–orbit coupling is left out, which may matter with W.", "The remaining notes are on the crystal's structure and ground state.", "r²SCAN puts the magnetic metals Cr, Fe and Co too low in energy beside many of their compounds, so one that has been made can seem unstable, most of all where that element is among its competing phases.", "r²SCAN can give a metal moments that are too large, or that the real one lacks, and can choose the wrong order."], "caution": "Some of these results are doubtful; see the notes after them.", "structure": {"cell": {"a": 5.027, "c": 4.042}, "sites": [["V", "1a", 0, 0, 0], ["W", "1d", "1/3", "2/3", 0.5], ["Co", "3j", 0.505, 0.495, 0], ["Co", "3k", 0.8308, 0.1692, 0.5]], "relaxed_in": "r²SCAN", "starting_structure": "a calculated one, made by putting other elements into a structure from the Materials Project or the Crystallography Open Database and relaxing it with the learned potential PET-OMat"}, "values": {"electron_phonon_coupling_lambda": null, "superconducting_temperature_K": null}, "ground_state": {"method": "r²SCAN", "program": "dft", "energy_above_hull_meV_per_atom": 74, "magnetic_order": "ferrimagnetic"}, "notes_on_the_results": {"notes": ["No value is given. The ground state has moments, which a run in PBEsol didn't keep, and this calculation is of the crystal without them.", "The run for the linear response has 3.2 times as many states at the Fermi level as the ground state's, so its coupling could be that of another state. Relaxed again, its volume is 1.6% smaller. The run's numbers follow all the same. They may be far off.", "The DFT code relaxed the crystal again in r²SCAN, where its volume is 1.6% smaller. Linear response gave its harmonic phonons and their coupling to the electrons, on a mesh that stands for a supercell 12 Å wide. The electrons' smearing of 0.4 eV, with which the phonons were calculated, can hide a weak charge-density wave. For the sums over the Fermi surface, the phonons and their coupling were interpolated onto a much denser mesh.", "Coupling: λ = 0.26, with 0.87 states per eV per atom at r²SCAN's Fermi level. The phonons that couple have a logarithmic mean of 28.3 meV and a root mean square of 30.2 meV, so λ⟨ω²⟩ = 236 meV². That product goes inversely as the mass of the atoms that move, so it weighs light atoms most, and compares the strength of scattering only between crystals of like masses. The highest phonon is 42.1 meV.", "Phonons under 30.0 meV give half of λ. By wavevector, the 45% of the zone that couples most strongly gives half. The three lowest of the 24 branches give 10%. By the atoms that move, V gives 0.03, W gives 0.03 and Co gives 0.20.", "Transition: the isotropic Eliashberg equations give none down to 0.1 K with an assumed repulsion of μ* = 0.13, or even 0.10.", "The coupling makes the electrons 1 + λ = 1.26 times as heavy, and with that their heat capacity over the temperature is γ = 20.71 mJ/(mol K²) per formula unit. The bands alone give a plasma energy of E = 3.9 eV and a Fermi speed of v = 0.27 × 10⁶ m/s, in the mean over directions. With no isotropic transition, no gap, penetration depth or coherence length is given.", "With an eighth of the points on the mesh for the Fermi surface, λ comes out 2% higher. The full mesh's density of states is within 3% of the converged one. The phonons' own mesh wasn't refined. The phonons were calculated directly at none of the wavevectors that would double the primitive cell, so an instability there could be missed."]}, "run_times": {"this_property": ["r²SCAN single point, 2 runs (8 atoms): 9 s (150 k-points) and 28 s (1,200 k-points) on 4 vCPUs (Intel Xeon).", "r²SCAN relaxation (8 atoms, 576 k-points, 6 steps): 33 s on 4 vCPUs (Intel Xeon).", "r²SCAN DFPT electron–phonon coupling with its ground state, Boltzmann resistivity and Eliashberg equations (8 atoms, 9×9×9 k-mesh, 3×3×3 q-mesh, 20×20×20 fine k- and q-mesh): 13 min on 60 vCPUs (Intel Xeon).", "Together these used 13 vCPU-hours."]}}